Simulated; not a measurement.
{"formula": "Sc2S3", "space_group": "C2/m", "property": "point defect", "of": {"defect": "Mn on Sc's site", "site": ["Sc", "2a", 0, 0, 0]}, "method": {"name": "r²SCAN supercell at one k-point, searched from several starting structures in PBEsol, corrected for its size, and set against HSE06's band edges", "program": "VASP 6.6.1, with our DFT code for the band edges and the permittivity, and pydefect 0.10.1 for the correction", "known_error": "Twenty-nine levels of Ti to Cu, nearly all in tetrahedral semiconductors, were 0.2 eV from measured ones on average, but both in gaps of over 3.5 eV were 0.8 too high; formation energies were 0.5 eV off for Schottky and Frenkel pairs, nearly all in halides, and a like calculation of neutral oxygen vacancies was 0.8 eV off."}, "notes": ["Where Mn has a partly filled d or f shell, its levels are less sure, since r²SCAN misplaces such a shell.", "The remaining notes are on the crystal's structure and ground state.", "The gap in r²SCAN is typically 20 to 30% too narrow, by our tests."], "caution": "Some of these results are doubtful; see the notes after them.", "structure": {"cell": {"a": 6.404, "b": 11.076, "c": 6.37, "beta": 109.55}, "sites": [["Sc", "2a", 0, 0, 0], ["Sc", "2d", 0, 0.5, 0.5], ["Sc", "4g", 0, 0.3328, 0], ["S", "4i", 0.2622, 0, 0.7556], ["S", "8j", 0.2487, 0.338, 0.7595]], "relaxed_in": "r²SCAN", "starting_structure": "a calculated one from the Materials Project"}, "values": {"host_band_gap_eV": 1.92, "stable_charges": [1, 0, -1], "transition_levels": [{"charges": "+1/0", "above_valence_band_eV": 0.27, "below_conduction_band_eV": 1.65}, {"charges": "0/-1", "above_valence_band_eV": 1.35, "below_conduction_band_eV": 0.56}], "formation_energy_with_fermi_level_at_valence_band_top_eV": {"+1": 0.0, "0": 0.27, "-1": 1.62}, "formation_energy_with_fermi_level_in_mid_gap_eV": 0.27, "growth_for_these_energies": {"favours_the_defect": "most", "chemical_potentials_from_elements_at_0_K_eV": {"Mn": -2.35, "Sc": -5.48}, "in_equilibrium_with": ["elemental S", "solid MnSc₂S₄ from the Materials Project"]}, "unpaired_electrons": {"+1": 3, "0": 4, "-1": 5}, "capture_of_a_carrier": {"charge_before": -1, "captures": "hole", "zero_phonon_line_eV": 1.35, "relaxation_energy_eV": 0.59, "mean_phonon_energy_meV": 31, "huang_rhys_factor": 19.0, "classical_barrier_to_nonradiative_capture_eV": 0.25, "emission_peak_if_radiative_eV": 0.77, "emission_width_at_300_K_eV": 0.43}}, "ground_state": {"method": "r²SCAN", "program": "our DFT code", "energy_above_hull_meV_per_atom": 0, "magnetic_order": "none"}, "notes_on_the_results": {"notes": ["Charges from +4 to −2 were calculated, in a supercell of 50 atoms whose images lie 10.4 Å apart. There, at one mean-value k-point, away from Γ, VASP relaxed 43 defect structures with PBEsol, and then, with r²SCAN, the best at each charge that the defect held. A relaxation stops, often at its first step in the second functional, once it is predicted to gain under 4 meV more in the first or 8 meV in the second, and that gain is counted. One that runs out of steps may have up to 50 meV left. The size correction (after Kumagai and Oba) uses a static permittivity of 20 to 22 by axis. Of three sites it is on the one that is lowest at a charge of +4, by 0.25 and 1.01 eV in PBEsol. Its other charges were started only there, and on another site its levels may differ.", "Aligned by the mean electrostatic potential, HSE06's valence-band top lies 0.30 eV below r²SCAN's, and its conduction-band bottom 0.29 eV above r²SCAN's, whose gap is 1.33 eV with the supercell's settings. Unless it is said below, a deep level stays put while those edges move, so its depth changes by that edge's shift.", "At a charge of +1, with three unpaired electrons and 90% of the atoms' spin on one Mn, it has 6 S at 2.36 to 2.70 Å, where Sc had 6 S at 2.55 to 2.64 Å. At a charge of 0, with four unpaired electrons and 92% of the atoms' spin on one Mn, it has 6 S at 2.40 to 2.74 Å, where Sc had 6 S at 2.55 to 2.64 Å. At a charge of −1, with five unpaired electrons and 94% of the atoms' spin on one Mn, it has 6 S at 2.55 to 2.71 Å, where Sc had 6 S at 2.55 to 2.64 Å.", "At a charge of −1 the defect can capture a hole from the valence-band top, which frees 1.35 eV. The atoms then move, by 2.0 amu^½ Å in mass-weighted distance, and give 0.59 eV to phonons, so the emission peaks at 0.77 eV. Of that relaxation, 0.17 eV is the correction for the cell's size, mostly for the ions' polarisation beyond it. The motion and its forces are only those within the cell. By the forces that set off that motion, the phonons' mean energy is 31 meV, and so the Huang–Rhys factor is 19. That makes the band 0.32 eV wide at half its height in the cold, and 0.43 eV at 300 K. The two states' parabolas cross 0.25 eV up, which is the classical barrier to capture without light. Any error in HSE06's gap passes into these energies. Stiff modes rule the phonons' mean energy, so the Huang–Rhys factor is a lower bound. This isn't the light of a transition within Mn's own d or f shells, which wasn't calculated. In our tests in GaN, this method's emission peaks were 0.15 to 0.9 eV too low.", "With the Fermi level at the valence-band top, the formation energy is 3.02 eV at a charge of +4, 1.84 eV at +2 and 5.95 eV at −2. By these runs those charges are never stable, and in a larger cell the defect may not keep them.", "Elemental Mn is taken as antiferromagnetic, body-centred cubic δ-Mn. That came out below α-Mn, the real form at room temperature, in the collinear magnetic orders that we calculated. With the Fermi level less than 0.29 eV below the conduction-band bottom its energy is below zero, so it would form until it had pushed the Fermi level back.", "The level (+1/0) lies inside r²SCAN's own valence band, and would leave the gap if it moved with that edge to HSE06's. Only the nearest neighbours are listed, so longer bonds may be left out.", "Another form of this crystal is 4 meV per atom lower, so this one may be unstable to a distortion that this supercell can't hold."]}, "run_times": {"this_property": ["Our DFT code, r²SCAN single point (10 atoms, 36 k-points): 8 s on 4 vCPUs (AMD EPYC).", "Our DFT code, HSE06 single point with band energies (10 atoms, 80 k-points, bands at 2 k-points): 86 s on 16 vCPUs (AMD EPYC).", "Our DFT code, r²SCAN single point with band energies (10 atoms, 100 k-points, bands at 4 k-points): 8 s on 4 vCPUs (AMD EPYC).", "Our DFT code, r²SCAN DFPT Γ-point phonons, permittivity and Born charges with their ground state (10 atoms, 80 k-points, further k-points of its own for the field's response): 44 s on 16 vCPUs (AMD EPYC).", "pydefect, finite-size charge corrections, 44 runs: 2 to 3 s each on 4 vCPUs (AMD EPYC), summing to 91 s.", "Its runs, timed or not, include those on the perfect crystal, and any on an element, but not those behind its hull of competing phases."]}}